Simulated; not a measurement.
{"formula": "Rh7Pt3", "space_group": "C2/m", "property": "relaxed structure and formation energy", "method": {"name": "r²SCAN", "program": "dft", "known_error": "On alloys and other crystals with few anions or none in our tests, it missed measured formation enthalpies by 0.05 eV per atom and volumes by 1.5% on average. Its competing phases and elements may have used any of our builds. Put on one zero, their energies agreed within 0.13 meV per atom in nine of ten, but about one magnetic run in fifty ended in another state."}, "notes": ["A learned potential took the relaxation's first steps, and DFT finished it. No distortion of lower symmetry was looked for, except any that an order of spins or orbitals brings, so the crystal may be unstable against one.", "The values with spin–orbit coupling rest on a further run, with no atom moved. All the others leave it out.", "The hull is built from a list of measured and predicted phases of these elements, in the same method. Most of those were relaxed by a learned potential and then loosely by DFT, which in a few left the potential's cell as it was.", "In our tests the cohesive energies of 22 transition metals missed by 0.4 eV per atom on average, and a compound carries its elements' errors in proportion.", "The states at the Fermi level are averaged over about 0.1 eV.", "A label such as Rh1 counts that element's sites, in the structure's order.", "The formation energy is relative to fcc Rh and fcc Pt.", "Our list of phases has no other structure of this formula, so none was compared."], "structure": {"cell": {"a": 13.858, "b": 3.84, "c": 5.434, "beta": 101.31}, "sites": [["Rh", "2a", 0, 0, 0], ["Rh", "4i", 0.2004, 0, 0.5986], ["Rh", "4i", 0.3997, 0, 0.6988], ["Rh", "4i", 0.4014, 0, 0.2008], ["Pt", "2c", 0, 0, 0.5], ["Pt", "4i", 0.1985, 0, 0.101]], "relaxed_in": "r²SCAN", "before_relaxation": {"source": "a calculated one from the Alexandria database", "space_group": "C2/m", "cell": {"a": 14.008, "b": 3.865, "c": 5.503, "beta": 101.29}, "sites": [["Rh", "2a", 0, 0, 0], ["Rh", "4i", 0.2005, 0, 0.5988], ["Rh", "4i", 0.3997, 0, 0.699], ["Rh", "4i", 0.4014, 0, 0.201], ["Pt", "2c", 0, 0, 0.5], ["Pt", "4i", 0.1987, 0, 0.1006]]}}, "values": {"formation_energy_eV_per_atom": -0.021, "energy_above_hull_meV_per_atom": 3, "cohesive_energy_eV_per_atom": 5.53, "band_gap_eV": 0.0, "states_at_fermi_level_per_eV_per_atom": 1.5, "unenhanced_sommerfeld_coefficient_mJ_per_K2_per_mol_of_atoms": 3.54, "density_g_per_cm3": 15.29, "volume_Å3_per_atom": 14.18, "magnetic_order": "none", "formation_energy_with_spin_orbit_eV_per_atom": -0.028, "band_gap_with_spin_orbit_eV": 0.0, "states_at_fermi_level_with_spin_orbit_per_eV_per_atom": 1.48, "dimensions_of_bonding": 3, "is_polar": false, "nearest_neighbours_Å": {"Rh–Pt": 2.7, "Rh–Rh": 2.7}, "neighbours": {"Rh1": "4 Pt (2 at 2.70 and 2 at 2.72 Å) and 8 Rh (4 at 2.71 and 4 at 2.72 Å) [cuboctahedron]", "Rh2": "5 Pt (1 at 2.70, 3 at 2.72 and 1 at 2.74 Å) and 7 Rh (2 at 2.70, 3 at 2.71 and 2 at 2.73 Å) [cuboctahedron]", "Rh3": "4 Pt (2 at 2.70 and 2 at 2.72 Å) and 8 Rh (1 at 2.70, 4 at 2.71 and 3 at 2.72 Å) [cuboctahedron]", "Rh4": "7 Rh at 2.70 to 2.73 Å and 5 Pt (2 at 2.71, 2 at 2.72 and 1 at 2.76 Å) [cuboctahedron]", "Pt1": "12 Rh (4 at 2.71 and 8 at 2.72 Å) [cuboctahedron]", "Pt2": "10 Rh at 2.70 to 2.76 Å and 2 Pt at 2.75 Å [cuboctahedron]"}, "lowest_mixture_of_other_formulas": [{"formula": "Rh3Pt", "space_group": "I4/mmm", "share_of_atoms": 0.8, "formation_energy_eV_per_atom": -0.023, "structure_is_from": "the Materials Project"}, {"formula": "RhPt", "space_group": "I4_1/amd", "share_of_atoms": 0.2, "formation_energy_eV_per_atom": -0.029, "structure_is_from": "Alexandria"}], "energy_above_that_mixture_meV_per_atom": 3}, "notes_on_the_results": {"notes": ["The relaxed crystal is itself among the listed phases, one from Alexandria.", "No lower state came from starting with parallel or opposed spins."]}, "run_times": {"relaxation_and_ground_state": ["The learned potential PET-MAD, first guess at the structure, which DFT may not use (10 atoms): 13 s on 4 vCPUs (AMD EPYC).", "r²SCAN single point, 2 runs (10 atoms): 13 s (240 k-points, light settings) and 25 s (72 k-points, spin-polarised) on 4 vCPUs (AMD EPYC).", "r²SCAN single point, 22 runs: from 8 s to 23 s (both of those: 10 atoms, 240 k-points, spin-polarised, light settings) on 16 vCPUs (AMD EPYC), summing to 4.4 min.", "r²SCAN relaxation, 2 runs (10 atoms): 15 s (280 k-points, 5 steps) and 16 s (675 k-points, 4 steps) on 16 vCPUs (AMD EPYC).", "r²SCAN single point with band energies (10 atoms, 336 k-points, bands at 431 k-points): 20 s on 16 vCPUs (AMD EPYC).", "r²SCAN single point with density of states (10 atoms, 144 k-points, 1,152-point k-mesh for the density of states): 16 s on 16 vCPUs (AMD EPYC).", "r²SCAN+SOC single point with density of states (10 atoms, 144 k-points, 1,152-point k-mesh for the density of states): 49 s on 16 vCPUs (AMD EPYC).", "Together these used 1.8 vCPU-hours."]}}